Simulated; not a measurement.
{"formula": "Hg2TeO3", "space_group": "Pma2", "property": "refractive index and optical absorption", "method": {"name": "r²SCAN+rVV10 by independent particles, moved to HSE06's gap, without excitons, local fields, phonons or spin–orbit coupling", "program": "dft", "known_error": "In our tests on 54 crystals with direct gaps over 1.2 eV, it missed the refractive index measured below the gap by 3% on average, while Abbe numbers were about a quarter too high, and absorption near the edge was often only half the measured."}, "notes": ["Local fields would lower the index and the absorption most for light polarised perpendicular to its chains. If p, d or f levels of Hg and Te form a band edge, spin–orbit coupling mixes them, which can shrink the spread between polarisations.", "The onsets share the error of HSE06's gap. In our tests on 150 semiconductors to which it gave 1 to 4 eV, HSE06 missed the measured gap by 0.3 eV on average, and was up to about 1 eV too narrow in ionic ones.", "Coordinates of k are in the reciprocal axes of the conventional cell.", "The remaining notes are on the crystal's structure and ground state.", "The gap in r²SCAN+rVV10 is typically 20 to 30% too narrow, by our tests."], "caution": "Some of these results are doubtful; see the notes after them.", "structure": {"cell": {"a": 11.258, "b": 5.841, "c": 3.546}, "sites": [["Hg", "4d", 0.0605, 0.1849, 0], ["Te", "2c", 0.25, 0.5612, 0.4166], ["O", "2c", 0.25, 0.2491, 0.5208], ["O", "4d", 0.1244, 0.5339, 0.053]], "relaxed_in": "r²SCAN+rVV10", "starting_structure": "a calculated one from the Materials Project"}, "values": {"refractive_index_at_long_wavelengths": 2.3, "electronic_permittivity": 5.28, "refractive_index_at_589_nm": 2.44, "refractive_index_at_589_nm_by_polarisation": {"along a": 2.4, "along b": 2.51, "along c": 2.43}, "birefringence_at_long_wavelengths": 0.081, "birefringence_at_589_nm": 0.108, "abbe_number": 11, "onset_of_direct_absorption_at_1_per_μm_eV": 3.12, "onset_above_band_gap_eV": 0.15, "onset_of_direct_absorption_at_10_per_μm_eV": 3.61, "direct_absorption_at_589_nm_per_μm": 0, "efficiency_of_an_ideal_solar_cell_0.5_μm_thick_by_direct_absorption_percent": 3.1}, "ground_state": {"method": "r²SCAN+rVV10", "program": "dft", "energy_above_hull_meV_per_atom": 46, "magnetic_order": "none"}, "notes_on_the_results": {"notes": ["Every transition is moved up by 0.47 eV, which makes the least direct gap 3.12 eV, as in HSE06. The band gap in HSE06 is 2.97 eV, and without phonons nothing is absorbed between the two.", "The transition across r²SCAN+rVV10's least direct gap, at a point near k = (0, 0.22, 0.5), is allowed: its Kane energy 2|p|²/m is 2.09 eV, as a mean over polarisations (0.00 along a, 0.01 along b and 6.2 along c).", "Some polarisation reaches 1 per μm at 3.12 eV, and at 3.55 eV all of them do, a spread of 0.44 eV. By axis, it is first reached at 3.51 eV along a, 3.55 eV along b and 3.12 eV along c.", "Up to 10 eV, the mean ε₂, smoothed, has a peak of 7.1 at 4.7 eV.", "Sunlight (AM1.5G) offers 2.1 mA/cm² above the band gap of 2.97 eV, of which a film 500 nm thick on a mirror, with no reflection at its front, absorbs 1.3 by direct transitions. With only the radiative loss of a perfect absorber with that gap, a film's efficiency would be 3.1%.", "Spin–orbit coupling, which is left out, narrows the least direct gap by 0.06 eV, and may move the onsets by as much.", "The remaining notes are on the crystal's structure and ground state.", "The crystal lies 46 meV per atom above another structure of this formula, one built by analogy with a form of Hg₂SeO₃, in space group Ibam."]}, "run_times": {"this_property": ["HSE06 single point with band energies (12 atoms, 40 k-points, bands at 7 k-points): 34 s on 16 vCPUs (AMD EPYC).", "r²SCAN+rVV10 single point with independent-particle optics, 2 runs (12 atoms, 72 k-points): 41 s (1 k-point for the optics, 22 empty bands) and 4.3 min (46 empty bands) on 4 vCPUs (AMD EPYC).", "Together these used 29 vCPU-minutes."]}}